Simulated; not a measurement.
{"formula": "Cs3TiS3", "space_group": "P2_1/c", "property": "Bader charges", "method": {"name": "r²SCAN+rVV10, with Bader's analysis of the density", "program": "our DFT code", "known_error": "In our tests on over 100 crystals, our DFT code's and VASP's mean charges of an element differed by 0.01 e in the median, and by about 0.3 e at most, in perchlorates, where our DFT code's match a calculation with all the electrons."}, "notes": ["A Bader charge is not an oxidation state: in a salt it's usually smaller, and in an alloy it also counts how the atoms share the space.", "Our own script averages the atoms' charges, and gives any maximum of the density on a bond between two like atoms of a non-metal or metalloid to those atoms."], "caution": "The crystal's structure or ground state is in some doubt; see the notes after the results.", "structure": {"cell": {"a": 8.199, "b": 13.514, "c": 10.59, "beta": 125.95}, "sites": [["Cs", "4e", 0.0973, 0.1414, 0.4954], ["Cs", "4e", 0.137, 0.078, 0.885], ["Cs", "4e", 0.369, 0.685, 0.5691], ["Ti", "4e", 0.4402, 0.0533, 0.3562], ["S", "4e", 0.1539, 0.1503, 0.2076], ["S", "4e", 0.3648, 0.6092, 0.8847], ["S", "4e", 0.386, 0.5515, 0.2533]], "relaxed_in": "r²SCAN+rVV10", "starting_structure": "a calculated one from the Alexandria database"}, "values": {"mean_charges_e": {"Cs": 0.78, "Ti": 1.6, "S": -1.32}, "mean_basin_volumes_Å3": {"Cs": 38.0, "Ti": 11.3, "S": 37.3}}, "ground_state": {"method": "r²SCAN+rVV10", "program": "our DFT code", "energy_above_hull_meV_per_atom": 0, "magnetic_order": "none"}, "notes_on_the_results": {"notes": ["The remaining notes are on the crystal's structure and ground state.", "At its size, the gap in r²SCAN+rVV10 is typically 20 to 40% too narrow, by our tests, and can be under half the real one."]}, "run_times": {"this_property": ["Our DFT code, r²SCAN+rVV10 single point with Bader charges (28 atoms, 48 k-points): 48 s on 16 vCPUs (Intel Xeon)."]}}